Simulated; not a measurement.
{"formula": "C3H3IO2", "space_group": "Cmce", "property": "effective masses", "method": {"name": "r²SCAN+rVV10 without spin–orbit coupling or phonons, as the bare bands' conductivity masses, averaged over each edge's carriers at 300 K", "program": "The DFT code and BoltzTraP2 26.3.1"}, "notes": ["A carrier's mass is the harmonic mean over directions.", "The distance to the next band is the least at one k-point, among the states within 0.1 eV of the edge.", "Spin–orbit coupling on its heavy atoms can change the masses markedly.", "Coordinates of k are in the reciprocal axes of the conventional cell.", "The remaining notes are on the crystal's structure and ground state.", "In a crystal of molecules, the gap in r²SCAN+rVV10 was typically 35 to 45% narrower than by G₀W₀ in our tests.", "With spin–orbit coupling a gap in r²SCAN+rVV10 is usually too narrow, so it needn't be nearer the real one than the gap without."], "caution": "Some of these results are doubtful; see the notes after them.", "values": {"electron_mass_mₑ": 1.9, "electron_masses_by_direction_mₑ": {"along b": 1.5, "along c": 1.7, "along a": 3.0}, "electron_density_of_states_mass_mₑ": 2.0, "effective_density_of_conduction_states_at_300_K_per_cm3": 7.2e+19, "conduction_bottom_at": "Γ", "distance_to_the_next_conduction_band_eV": 0.0, "hole_mass_mₑ": 4.2, "hole_masses_by_direction_mₑ": {"along a": 2.3, "along b": 3.7, "along c": 49}, "hole_density_of_states_mass_mₑ": 11, "effective_density_of_valence_states_at_300_K_per_cm3": 8.8e+20, "valence_top_at": "near k = (0.29, 0.29, 0)", "distance_to_the_next_valence_band_eV": 0.0}, "structure": {"cell": {"a": 6.166, "b": 5.569, "c": 27.361}, "sites": [["C", "8f", 0, 0.0671, 0.1267], ["C", "8f", 0, 0.1152, 0.5651], ["C", "8f", 0, 0.1994, 0.616], ["H", "8f", 0, 0.0744, 0.9005], ["H", "8f", 0, 0.0596, 0.6436], ["H", "8f", 0, 0.2091, 0.4979], ["O", "8f", 0, 0.1023, 0.444], ["O", "8f", 0, 0.2168, 0.0316], ["I", "8f", 0, 0.0647, 0.8023]], "relaxed_in": "r²SCAN+rVV10", "starting_structure": "a measured one from the Crystallography Open Database"}, "ground_state": {"method": "r²SCAN+rVV10", "program": "dft", "energy_above_hull_meV_per_atom": 246, "magnetic_order": "none"}, "notes_on_the_results": {"notes": ["The remaining notes are on the crystal's structure and ground state.", "Its volume ends 7% smaller than in the measured structure from which it began. The calculation leaves out thermal and zero-point expansion."], "on_the_method": {"known_error": "We have no test on crystals of molecules or on bands as narrow as its holes', whose masses depend strongly on the functional, and whose real carriers often hop as small polarons."}}, "run_times": {"this_property": ["r²SCAN+rVV10 single point with band energies, 7 runs (36 atoms, 32 k-points): from 6 s (bands at 4 k-points) to 52 s (bands at 320 k-points) on 16 vCPUs, summing to 2.8 min.", "BoltzTraP2, band interpolation and Boltzmann transport (36 atoms, 10 bands, 415 irreducible k-points): 9 s on 4 vCPUs (AMD EPYC).", "Together these used 46 vCPU-minutes."]}}